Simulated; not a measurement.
{"film": "amorphous Ga–Zn oxide (Ga:Zn = 1:5)", "defect": "one added O", "method": "Plane-wave PAW DFT in our DFT code, at the one k-point (¼, ¼, ¼) and at the film's own fixed lattice. r²SCAN found the structures, with the middle of a smooth cutoff at 330 eV in the searches and then at 540 eV. HSE06, DD-PBE0 and HISS are single points at those structures, at 510 eV. DD-PBE0 has 1/ε∞ = 0.288 of exact exchange, by the film's calculated ε∞, and HISS is a double range-separated hybrid. An even number of electrons was relaxed without spin, and then tested for a lower magnetic state in r²SCAN, but in the hybrids only at a peroxide's saddles with a narrow gap. \"HSE06, relaxed\" is no single point, but has each structure converged again in HSE06. At each charge DFT relaxed starting structures about the site. Where a first round of those gave a form of the wanted sort, with an even number of electrons, a learned potential proposed more. The lowest form of that sort was taken, which needn't be the lowest in the cell. Where hops were searched, it then settled, step by step, into any lower minimum that it reaches with its charge kept, either over less than 0.2 eV or, if that minimum is no hop away, by a way no higher than its lowest hop. The film wasn't annealed about it. At −2 the added O is an oxide ion like the rest, and is taken to be the one that is left over when all O are matched to the perfect film's sites by the least movement. At 0 two O are bonded, as a peroxide. The first starts lay within about 3.5 Å of the chosen O, and were followed wherever they relaxed to. The charge −1, which has one hole within 4.2 Å of the added O, was searched from their forms. A single hole counts as trapped if two atoms have at least 0.45 of its spin in r²SCAN, by Hirshfeld's moments. r²SCAN tends to spread a hole, and to distort the film too little about it. It may find none where a hybrid would, and the hybrids' single points may bind one too weakly. That, or a missed form, would make the correlation energy U too low. So a hole was also relaxed in HSE06 directly, with the metals pushed back from one O near the defect, and the spin set there. It began from r²SCAN's lowest minimum, or from the form with no hole, and r²SCAN's starts may include its result. In \"HSE06, relaxed\", levels and comparisons between sites take the lower of the two forms, unless that hole went over 4.2 Å away. Where it's over 0.1 eV the lower, those comparisons leave out the other methods' values that involve this charge, as a film's means always do. They leave out those values in every method where HSE06's hole didn't stay at the defect, and r²SCAN's lies over 0.2 eV above one that spread or went elsewhere. A formation energy has the Fermi level at the same method's conduction edge, counts O from ½O₂ at rest, and has Kumagai and Oba's correction for a charge's images. A level (q/q′) is the Fermi level at which those charges' lowest forms tie. Unless they say otherwise, levels are counted from the same method's conduction edge in the perfect cell, with its atoms at rest, so a positive one is in the band. The valence edge is that cell's highest filled level, and a level under it means that the holes would rather be in the band. Two charges' forms may lie at different places, and what is calculated from both then includes the energy of that move. A site that has no such form, as one that traps nothing, has no value. Two sites that lead to one form count once. Each quantity is over the sites that have it in all the methods shown, if there are at least four, and a method that lacks over a fifth of its sites isn't shown. Any groups are by the metals about the defect's anion, or for a level or a filling about the O that was taken out.", "film's_making": "The film is modelled by 7 cubic, periodic and stoichiometric cells of 150 atoms, with no surface and no hydrogen of their own. A learned potential cooled each from a melt, at 30 K/ps from 1,900 to 700 K, at no pressure. Most compositions were cooled more slowly, but those like this one then tend to crystallise. 1 more of this film's cells was dropped for beginning to crystallise. r²SCAN relaxed the cells to zero pressure, though a cube keeps a shear stress of about 1 GPa, and aged them: it put a vacancy (neutral, and +2) or a proton at each O, or a hydride beside each metal atom, relaxed, undid that and relaxed again, and kept any form that was over 0.04 eV lower with no O–O or metal–metal bond. A wider search can still find lower ones. A sputtered or ALD film isn't made so, and its structure may differ.", "known_errors": {"levels": "At 30 sites of ten such defects in three compositions, r²SCAN's search was repeated with up to twice the starts and other random shakes. Of their 55 forms, 51 kept their energy within 0.05 eV. The other four differed by 0.3 to 0.5 eV (20 to 35% of r²SCAN's mean gap), two each way, so a search can miss a lower form. In cells four times as large, relaxed again in r²SCAN at the lower cutoff and with no new search, 55 formation energies moved by 0.13 eV, and 39 levels by 0.12 (root mean squares; both about 9% of that gap). Those of charged added O, of two holes and of two trapped electrons moved by up to 0.5. At the same structures, 16 r²SCAN levels differed in VASP by 0.04 eV, and 47 formation energies by 0.08 (root mean squares; 3 and 6% of that gap). From each method's conduction edge, 27 two-electron levels of added O, and of N, F or Cl in an O's place, lay on average 0.60 eV higher in r²SCAN than in the RPA with G₀W₀'s edge, and 0.42 higher in HSE06 (20 and 14% of G₀W₀'s gap). DD-PBE0's and HISS's differed from the RPA's by 2 and 4% of it (root mean squares)."}, "lab_check": {"levels": "No energy or level of this defect in an amorphous film was compared with a measurement, so those and their trends with composition are unchecked. We found no sound measured energy of a peroxide of In, Ga or Zn. In crystals, the enthalpies of making Li₂O₂, SrO₂ and BaO₂ from their metals' oxides and O₂ were compared with measured ones, at 298 K and with r²SCAN's harmonic modes. HSE06's were too high by 0.29 eV for each added O (a root mean square; 49% of their size), which misses our bar of 0.2 eV, DD-PBE0's by 49%, HISS's by 41% and r²SCAN's by 27%. HSE06's changes between metals were off by 17% of the measured changes, within our bar of 50%. HSE06's gap of amorphous InGaZnO₄ is 21% under measured ones, and DD-PBE0's and HISS's are 8 to 9% over."}, "density_g/cm³": 5.27, "sites": "14 in 7 cells, each an O that was chosen at random, apart from its cell's others", "of_which_are_in_a_lower_form_of_their_cell,_to_which_the_defect_led,_and_needn't_be_typical": 1, "of_which_had_their_hops_searched,_and_so_could_settle_lower": 14, "mean_gap_eV": {"r²SCAN": 1.32, "HSE06": 2.52, "DD-PBE0": 3.59, "HISS": 3.41, "HSE06, relaxed": 2.54}, "sites_with_a_form_from_r²SCAN's_search,_by_charge": {"0": 14, "−1": 12, "−2": 14}, "sites_with_both_even_charges,_by_the_stablest_at_the_conduction_edge": {"r²SCAN": {"−2": 14}, "HSE06": {"−2": 14}, "DD-PBE0": {"−2": 14}, "HISS": {"−2": 14}, "HSE06, relaxed": {"−2": 14}}, "the level (0/−2) from the conduction edge, in eV": {"sites": 14, "mean": {"r²SCAN": -0.95, "HSE06": -1.17, "DD-PBE0": -1.62, "HISS": -1.57, "HSE06, relaxed": -1.18}, "standard_deviation": {"r²SCAN": 0.12, "HSE06": 0.13, "DD-PBE0": 0.13, "HISS": 0.13, "HSE06, relaxed": 0.13}, "least": {"HSE06": -1.38, "DD-PBE0": -1.82, "HISS": -1.76, "HSE06, relaxed": -1.39}, "most": {"HISS": -1.32}}, "the level (0/−1) from the conduction edge, in eV": {"sites": 14, "mean": {"HSE06, relaxed": -0.8}, "standard_deviation": {"HSE06, relaxed": 0.28}, "least": {"HSE06, relaxed": -1.33}, "most": {"HSE06, relaxed": -0.51}}, "the level (−1/−2) from the conduction edge, in eV": {"sites": 14, "mean": {"HSE06, relaxed": -1.55}, "standard_deviation": {"HSE06, relaxed": 0.25}, "least": {"HSE06, relaxed": -2.0}}, "the level (0/−2) over the valence edge, in eV": {"sites": 14, "mean": {"r²SCAN": 0.37, "HSE06": 1.35, "DD-PBE0": 1.97, "HISS": 1.84}, "standard_deviation": {"r²SCAN": 0.14, "HSE06": 0.14, "DD-PBE0": 0.14, "HISS": 0.15, "HSE06, relaxed": 0.13}, "least": {"r²SCAN": 0.18, "HSE06": 1.16, "DD-PBE0": 1.78, "HSE06, relaxed": 1.18}}, "the level (0/−1) over the valence edge, in eV": {"sites": 14, "mean": {"HSE06, relaxed": 1.74}, "standard_deviation": {"HSE06, relaxed": 0.28}, "least": {"HSE06, relaxed": 1.24}, "most": {"HSE06, relaxed": 2.07}}, "the level (−1/−2) over the valence edge, in eV": {"sites": 14, "mean": {"HSE06, relaxed": 0.99}, "standard_deviation": {"HSE06, relaxed": 0.26}, "least": {"HSE06, relaxed": 0.53}}, "the correlation energy U, which is the second electron's level less the first's, in eV": {"sites": 14, "mean": {"HSE06, relaxed": -0.75}, "standard_deviation": {"HSE06, relaxed": 0.47}, "least": {"HSE06, relaxed": -1.47}, "most": {"HSE06, relaxed": -0.01}}, "the formation energy at charge 0, in eV": {"sites": 14, "mean": {"r²SCAN": 0.62, "HSE06": 0.78, "DD-PBE0": 0.77, "HISS": 0.69, "HSE06, relaxed": 0.77}, "standard_deviation": {"r²SCAN": 0.15, "HSE06": 0.15, "DD-PBE0": 0.15, "HISS": 0.15, "HSE06, relaxed": 0.15}, "least": {"r²SCAN": 0.4, "HSE06": 0.59, "DD-PBE0": 0.58, "HISS": 0.52, "HSE06, relaxed": 0.58}, "most": {"r²SCAN": 0.94, "HSE06": 1.13, "DD-PBE0": 1.13, "HISS": 1.05, "HSE06, relaxed": 1.12}}, "the formation energy at charge −1, in eV": {"sites": 14, "mean": {"HSE06, relaxed": -0.03}, "standard_deviation": {"HSE06, relaxed": 0.27}, "least": {"HSE06, relaxed": -0.6}, "most": {"HSE06, relaxed": 0.32}}, "the formation energy at charge −2, in eV": {"sites": 14, "mean": {"r²SCAN": -1.29, "HSE06": -1.55, "DD-PBE0": -2.48, "HISS": -2.46, "HSE06, relaxed": -1.58}, "standard_deviation": {"r²SCAN": 0.24, "HSE06": 0.26, "DD-PBE0": 0.26, "HISS": 0.26, "HSE06, relaxed": 0.26}, "least": {"r²SCAN": -1.78, "HSE06": -2.05, "DD-PBE0": -2.91, "HISS": -2.76, "HSE06, relaxed": -2.08}, "most": {"HSE06": -1.18, "HISS": -2.0, "HSE06, relaxed": -1.2}}}